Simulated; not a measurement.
{"formula": "ZrH2Te", "space_group": "R3m", "property": "band gap", "method": {"name": "HSE06, without phonons or spin–orbit coupling, but for the values that name the coupling", "program": "dft", "known_error": "In our tests on 27 semiconductors to which it gave under 1 eV, HSE06 missed the measured gap by 0.2 eV on average."}, "notes": ["HSE06's band edges were sought on its k-mesh, at points where the ground state's bands lie at or near their edges, and where its own levels pointed to a narrower gap. So a place that symmetry doesn't fix is usually taken from those bands, and is only rough.", "The change that spin–orbit coupling makes to the gap is from HSE06 made self-consistent with it.", "In our tests on 16 gaps under 4 eV, HSE06 with the coupling was 0.2 eV narrower than measured on average, and it can be 1 eV narrower in an ionic crystal.", "Coordinates of k are in the reciprocal axes of the conventional cell."], "values": {"band_gap_eV": 0.66, "gap_type": "indirect", "valence_top_at": "near k = (0.06, 0, 1.39)", "conduction_bottom_at": "near k = (0.13, 0.13, 1.5)", "least_direct_gap_eV": 1.13, "least_direct_gap_at": "near k = (0.06, 0, 0.63)", "band_gap_with_spin_orbit_eV": 0.55, "least_direct_gap_with_spin_orbit_eV": 1.06}, "structure": {"cell": {"a": 3.611, "c": 15.132}, "sites": [["Zr", "3a", 0, 0, 0], ["H", "3a", 0, 0, 0.318], ["H", "3a", 0, 0, 0.62], ["Te", "3a", 0, 0, 0.7996]], "relaxed_in": "r²SCAN", "starting_structure": "a calculated one from the Alexandria database"}, "ground_state": {"method": "r²SCAN", "program": "dft", "energy_above_hull_meV_per_atom": 0, "band_gap_eV": 0.43, "band_gap_with_spin_orbit_eV": 0.34, "magnetic_order": "none"}, "run_times": {"this_property": ["HSE06 single point with band energies, 2 runs (4 atoms): 11 s (108 k-points, bands at 3 k-points) and 14 s (256 k-points, bands at 4 k-points) on 16 vCPUs (Intel Xeon).", "HSE06+SOC single point with band energies (4 atoms, 108 k-points, bands at 3 k-points): 40 s on 16 vCPUs (Intel Xeon).", "Together these used 17 vCPU-minutes."]}}